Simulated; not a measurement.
{"formula": "SrSiN2", "space_group": "P2_1/c", "property": "point defect", "of": {"defect": "C on N's site", "site": ["N", "4e", 0.2819, 0.7274, 0.1188]}, "method": {"name": "r²SCAN supercell at one k-point, searched from several starting structures in PBEsol, corrected for its size, and set against HSE06's band edges", "program": "VASP 6.6.1, with our DFT code for the band edges and the permittivity, and pydefect 0.10.1 for the correction", "known_error": "Twenty-four acceptors' levels were 0.26 eV from measured ones on average, and mostly too deep; formation energies were 0.5 eV off for Schottky and Frenkel pairs, nearly all in halides, and a like calculation of neutral oxygen vacancies was 0.8 eV off."}, "notes": ["Charges from +1 to −1 were calculated, in a supercell of 64 atoms whose images lie 9.6 Å apart. There, at one mean-value k-point, away from Γ, VASP relaxed nine defect structures with PBEsol, and then, with r²SCAN, the best at each charge that the defect held. A relaxation stops, often at its first step in the second functional, once it is predicted to gain under 4 meV more in the first or 8 meV in the second, and that gain is counted. One that runs out of steps may have up to 50 meV left. The size correction (after Kumagai and Oba) uses a static permittivity of 13.7 to 16.0 by axis. Of two sites it is on the one that is lowest at a charge of −1, by 0.11 eV in PBEsol. Its other charges were started only there, and on another site its levels may differ.", "The remaining notes are on the crystal's structure and ground state.", "The gap in r²SCAN is typically 20 to 30% too narrow, by our tests."], "values": {"host_band_gap_eV": 4.08, "stable_charges": [1, 0, -1], "transition_levels": [{"charges": "+1/0", "above_valence_band_eV": 0.54, "below_conduction_band_eV": 3.53}, {"charges": "0/-1", "above_valence_band_eV": 1.54, "below_conduction_band_eV": 2.53}], "formation_energy_with_fermi_level_at_valence_band_top_eV": {"+1": 1.11, "0": 1.65, "-1": 3.19}, "formation_energy_with_fermi_level_in_mid_gap_eV": 1.16, "growth_for_these_energies": {"favours_the_defect": "most", "chemical_potentials_from_elements_at_0_K_eV": {"C": -0.01, "N": -2.23}, "in_equilibrium_with": ["solid SiC from the Materials Project", "solid SrC₆ from the Materials Project", "solid SrSi from the Materials Project"]}, "unpaired_electrons": {"+1": 2, "0": 1, "-1": 0}, "capture_of_a_carrier": {"charge_before": 0, "captures": "electron", "zero_phonon_line_eV": 2.53, "relaxation_energy_eV": 0.76, "mean_phonon_energy_meV": 74, "huang_rhys_factor": 10.2, "classical_barrier_to_nonradiative_capture_eV": 1.03, "emission_peak_if_radiative_eV": 1.77, "emission_width_at_300_K_eV": 0.59}}, "structure": {"cell": {"a": 5.995, "b": 7.273, "c": 5.509, "beta": 113.49}, "sites": [["Sr", "4e", 0.1617, 0.0707, 0.3241], ["Si", "4e", 0.3926, 0.6413, 0.4343], ["N", "4e", 0.2819, 0.7274, 0.1188], ["N", "4e", 0.2932, 0.0899, 0.9162]], "relaxed_in": "r²SCAN", "starting_structure": "a measured one from the Crystallography Open Database"}, "ground_state": {"method": "r²SCAN", "program": "our DFT code", "energy_above_hull_meV_per_atom": 0, "magnetic_order": "none"}, "notes_on_the_results": {"notes": ["Aligned by the mean electrostatic potential, HSE06's valence-band top lies 0.58 eV below r²SCAN's, and its conduction-band bottom 0.09 eV above r²SCAN's, whose gap is 3.41 eV with the supercell's settings. Unless it is said below, a deep level stays put while those edges move, so its depth changes by that edge's shift.", "At a charge of −1, it has 2 Si at 1.76 Å and 1 Sr at 2.64 Å, where N had 2 Si at 1.71 Å and 1 Sr at 2.63 Å. At a charge of 0, with one unpaired electron and 56% of the atoms' spin on one C, it has 2 Si at 1.81 Å, where N had 2 Si at 1.71 Å. At a charge of +1, with two unpaired electrons and 52% of the atoms' spin on one C, it has 2 Si at 1.82 Å, where N had 2 Si at 1.71 Å.", "At a charge of 0 the defect can capture an electron from the conduction-band bottom, which frees 2.53 eV. The atoms then move, by 2.1 amu^½ Å in mass-weighted distance, and give 0.76 eV to phonons, so the emission peaks at 1.77 eV. Of that relaxation, 0.32 eV is the correction for the cell's size, mostly for the ions' polarisation beyond it. The motion and its forces are only those within the cell. By the forces that set off that motion, the phonons' mean energy is 74 meV, and so the Huang–Rhys factor is 10. That makes the band 0.56 eV wide at half its height in the cold, and 0.59 eV at 300 K. The two states' parabolas cross 1.0 eV up, which is the classical barrier to capture without light. Any error in HSE06's gap passes into these energies. Stiff modes rule the phonons' mean energy, so the Huang–Rhys factor is a lower bound. The electron is taken from its band's edge, though by this method it first traps itself in this crystal, by perhaps 0.21 eV, which would lower the zero-phonon line by as much. In our tests in GaN, this method's emission peaks were 0.15 to 0.9 eV too low.", "N₂ is taken as no richer than at 1000 K and 1 bar, and all else is at 0 K. With the Fermi level less than 0.88 eV below the conduction-band bottom its energy is below zero, so it would form until it had pushed the Fermi level back.", "The level (+1/0) lies inside r²SCAN's own valence band, and would leave the gap if it moved with that edge to HSE06's. Each charge's spin was chosen in PBEsol, at a k-point that splits degenerate levels, so a higher one may be the true one. Only the nearest neighbours are listed, so longer bonds may be left out. HSE06 often makes so wide a gap too narrow, by a few tenths of an eV or, in the widest, by over 2 eV, so levels may lie further from one edge or both than is given, and one just inside the true gap may be missed. The edges' error also passes into the formation energies of charged states, and of those with a shallow or localised carrier."]}, "run_times": {"this_property": ["Our DFT code, r²SCAN single point (16 atoms, 48 k-points): 7 s on 4 vCPUs (AMD EPYC).", "Our DFT code, HSE06 single point with band energies (16 atoms, 24 k-points, bands at 3 k-points): 47 s on 16 vCPUs (AMD EPYC).", "Our DFT code, r²SCAN single point with band energies (16 atoms, 90 k-points, bands at 4 k-points): 13 s on 4 vCPUs (AMD EPYC).", "Our DFT code, r²SCAN DFPT Γ-point phonons, permittivity and Born charges with their ground state (16 atoms, 48 k-points, further k-points of its own for the field's response): 28 s on 16 vCPUs (AMD EPYC).", "pydefect, finite-size charge corrections, 10 runs: 2 to 3 s each on 4 vCPUs (AMD EPYC), summing to 23 s.", "Its runs, timed or not, include those on the perfect crystal, and any on an element, but not those behind its hull of competing phases."]}}